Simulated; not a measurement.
{"formula": "BaSn2VF8", "space_group": "P-1", "property": "band gap and magnetic moments under pressure", "method": {"name": "r²SCAN+U (U = 1 eV on V), from cells of slightly less and more volume with the shape and atoms relaxed, at 0 K", "program": "dft", "known_error": "In our tests of r²SCAN on nine mostly stiff crystals without moments, the gap's dE/d ln V was on average 1.0 eV from the measured one and its dE/dP 7 meV per GPa, though a soft crystal's error per GPa can be many times that, and those tests say nothing of a magnet's slopes."}, "notes": ["The slopes leave out spin–orbit coupling, which can change them.", "The remaining notes are on the crystal's structure and ground state.", "In our tests on five chlorides and bromides, the gap in r²SCAN with a U was up to 1.5 eV too narrow. We have tested no fluoride, whose gap may be several eV too narrow.", "r²SCAN+U can choose the wrong magnetic order, or give one to a crystal that really has none."], "caution": "Some of these results are doubtful; see the notes after them.", "structure": {"cell": {"a": 4.917, "b": 5.53, "c": 7.271, "alpha": 85.18, "beta": 91.17, "gamma": 84.99}, "sites": [["Ba", "1a", 0, 0, 0], ["Sn", "2i", 0.4878, 0.454, 0.7175], ["V", "1b", 0, 0, 0.5], ["F", "2i", 0.1307, 0.7343, 0.7212], ["F", "2i", 0.1537, 0.2547, 0.6653], ["F", "2i", 0.3159, 0.9301, 0.3205], ["F", "2i", 0.4365, 0.2759, 0.9789]], "relaxed_in": "r²SCAN+U (U = 1 eV on V)", "starting_structure": "a calculated one from the Alexandria database"}, "values": {"gap_slope_with_pressure_meV_per_GPa": null, "gap_slope_with_log_volume_eV": null, "least_direct_gap_slope_with_log_volume_eV": 1.52, "log_moment_slope_with_log_volume": 0.0, "hydrostatic_bulk_modulus_GPa": 30.1}, "ground_state": {"method": "r²SCAN+U", "program": "dft", "energy_above_hull_meV_per_atom": 88, "band_gap_eV": 1.19, "band_gap_with_spin_orbit_eV": 1.17, "magnetic_order": "ferromagnetic", "kind_of_order_is_decided_in_this_method": false}, "notes_on_the_results": {"notes": ["With 2% less and more volume (steps of 0.02 in ln V), and the shape and atoms relaxed, in the same magnetic order, the pressure changes by +0.65 and −0.55 GPa, which is a bulk modulus of 30.1 GPa. Each 1% of volume changes a by 0.61%, b by 0.22% and c by 0.19%, and the angles too.", "The r²SCAN+U gap changes by −39 meV when squeezed and by +29 meV when stretched. Those make no single slope. The squeezed side alone gives a dE/d ln V of 1.97 eV and the stretched side 1.46, and neither counts as a result.", "The least direct gap changes by −30 meV when squeezed and by +31 meV when stretched, so its dE/d ln V is 1.52 eV and its dE/dP is −50.6 meV per GPa.", "The integral of the spin density's size, which is 0.26 μB per atom, changes by −0.01% when squeezed and by +0.01% when stretched, so d ln m/d ln V is 0.00. The net moment doesn't change.", "The remaining notes are on the crystal's structure and ground state.", "The magnetic order is undecided, since the lowest states are too close to rank with confidence."]}, "run_times": {"this_property": ["r²SCAN+U relaxation in a fixed cell, 11 runs (12 atoms, 210 k-points, spin-polarised): from 22 s (1 step) to 64 s (5 steps) on 16 vCPUs (AMD EPYC), summing to 8.7 min.", "r²SCAN+U single point with band energies, 3 runs (12 atoms, 210 k-points, bands at 74 k-points, spin-polarised): 23 to 29 s each on 16 vCPUs (AMD EPYC), summing to 75 s.", "Together these used 2.6 vCPU-hours."]}}